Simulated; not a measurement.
{"series": "B on Nb's site in different crystals", "what_changes": "the host, in order of its band gap", "about": "These values are gathered from the members' own records, and the series may have further members that aren't given here. A pair of members is compared in the methods that have both. The methods disagree on it if two put it in opposite orders, each by more than any stated margin, and it's otherwise too close to tell if one is within that margin. Signs are counted likewise. A percentage is null where the mean size is within the margin. Agreement between methods doesn't show that they're right.", "quantities": [{"quantity": "the donor level, at which it stops being positive, in eV below the conduction-band bottom", "methods_and_checks": ["Each member is one guest atom in a supercell at one k-point, corrected for the cell's size, and usually by a larger cell in r²SCAN, which in narrow gaps has four. With VASP its structures were searched for in PBEsol and relaxed in r²SCAN, with rVV10 where that is named. The hybrids HSE06 and DD-RSH-CAM, in our DFT code, start mainly from those and from each other's, and r²SCAN's levels are set against HSE06's band edges, so the three aren't independent. Spin–orbit coupling is left out. Where an element has several sites, members may be on different ones. A value that isn't settled is left out, and the members' own records have further doubts. On 104 measured levels r²SCAN was 14% of the gap off on average, which passed our mark. It missed on 3d metals on a site and in Ge. On 105 measured levels HSE06 was 13% of the gap off on average, which passed our mark. It missed on 3d metals on a site, on interstitials and in Ge. On 98 measured levels DD-RSH-CAM was 16% of the gap off on average, which passed our mark. It missed on 3d metals on a site, on interstitials, in Ge, on single acceptors, on interstitial hydrogen and on 3d metals. The tests of the method as it's run here weren't blind: the calculation, and our rules for which values count, were refined after results on those cases had been seen, though nothing was fitted to them. In earlier blind tests against measurement, all three passed our mark on hydrogen and missed it on single donors, and r²SCAN passed it on 3d metals and missed it on single acceptors. A level in the gap is never negative, so the tally of signs says nothing here."], "members": [{"member": "Nb2O5 (C2/c)", "note": "It is (+2/−2) in each method.", "r²SCAN": 2.35, "HSE06": 2.27, "DD-RSH-CAM": 2.35}, {"member": "LiNbO3 (R3c)", "note": "It is (+3/−2) in each method.", "r²SCAN": 3.12, "HSE06": 3.13, "DD-RSH-CAM": 3.46}], "agreement": {"margin": 0.05, "all methods": {"on_each_member's_sign": {"agree": 2, "disagree": 0}, "on_each_pair's_order": {"agree": 1, "disagree": 0}}, "HSE06 against r²SCAN": {"on_each_member's_sign": {"agree": 2, "disagree": 0}, "on_each_pair's_order": {"agree": 1, "disagree": 0}, "mean_difference": -0.035, "mean_absolute_difference_as_percent_of_the_mean_size": 1.6, "mean_absolute_difference_in_changes_between_members_as_percent_of_their_mean_size": 11.7}, "DD-RSH-CAM against r²SCAN": {"on_each_member's_sign": {"agree": 2, "disagree": 0}, "on_each_pair's_order": {"agree": 1, "disagree": 0}, "mean_difference": 0.17, "mean_absolute_difference_as_percent_of_the_mean_size": 6.2, "mean_absolute_difference_in_changes_between_members_as_percent_of_their_mean_size": 44.2}}}, {"quantity": "the acceptor level, at which it turns negative, in eV above the valence-band top", "methods_and_checks": ["Each member is one guest atom in a supercell at one k-point, corrected for the cell's size, and usually by a larger cell in r²SCAN, which in narrow gaps has four. With VASP its structures were searched for in PBEsol and relaxed in r²SCAN, with rVV10 where that is named. The hybrids HSE06 and DD-RSH-CAM, in our DFT code, start mainly from those and from each other's, and r²SCAN's levels are set against HSE06's band edges, so the three aren't independent. Spin–orbit coupling is left out. Where an element has several sites, members may be on different ones. A value that isn't settled is left out, and the members' own records have further doubts. On 104 measured levels r²SCAN was 14% of the gap off on average, which passed our mark. It missed on 3d metals on a site and in Ge. On 105 measured levels HSE06 was 13% of the gap off on average, which passed our mark. It missed on 3d metals on a site, on interstitials and in Ge. On 98 measured levels DD-RSH-CAM was 16% of the gap off on average, which passed our mark. It missed on 3d metals on a site, on interstitials, in Ge, on single acceptors, on interstitial hydrogen and on 3d metals. The tests of the method as it's run here weren't blind: the calculation, and our rules for which values count, were refined after results on those cases had been seen, though nothing was fitted to them. In earlier blind tests against measurement, all three passed our mark on hydrogen and missed it on single donors, and r²SCAN passed it on 3d metals and missed it on single acceptors. A level in the gap is never negative, so the tally of signs says nothing here."], "members": [{"member": "Nb2O5 (C2/c)", "note": "It is (+2/−2) in each method.", "r²SCAN": 1.71, "HSE06": 1.81, "DD-RSH-CAM": 2.47}, {"member": "LiNbO3 (R3c)", "note": "It is (+3/−2) in each method.", "r²SCAN": 1.91, "HSE06": 2.0, "DD-RSH-CAM": 2.74}], "agreement": {"margin": 0.05, "all methods": {"on_each_member's_sign": {"agree": 2, "disagree": 0}, "on_each_pair's_order": {"agree": 1, "disagree": 0}}, "HSE06 against r²SCAN": {"on_each_member's_sign": {"agree": 2, "disagree": 0}, "on_each_pair's_order": {"agree": 1, "disagree": 0}, "mean_difference": 0.095, "mean_absolute_difference_as_percent_of_the_mean_size": 5.2, "mean_absolute_difference_in_changes_between_members_as_percent_of_their_mean_size": 5.0}, "DD-RSH-CAM against r²SCAN": {"on_each_member's_sign": {"agree": 2, "disagree": 0}, "on_each_pair's_order": {"agree": 1, "disagree": 0}, "mean_difference": 0.795, "mean_absolute_difference_as_percent_of_the_mean_size": 43.9, "mean_absolute_difference_in_changes_between_members_as_percent_of_their_mean_size": 35.0}}}, {"quantity": "formation energy from the elements at 0 K, with the Fermi level in mid-gap, in eV", "methods_and_checks": ["The guest comes from its element at 0 K, and any atom that it replaces returns to its own, so no compound limits their chemical potentials. The Fermi level is in the middle of HSE06's gap, and each method has its own lowest charge there. The elements have r²SCAN's structures and magnetic orders in each method, but for weak moments and moves worth under 0.05 eV, and any change that r²SCAN found in a larger supercell is added in each. Unless it's noted otherwise, the r²SCAN and rev-vdW-DF2 values are VASP's, shifted by our DFT code's difference from it on single points in r²SCAN. The HSE06 value comes from the same code and supercells as its levels, with no dispersion forces. The rev-vdW-DF2 value comes from single points in VASP on r²SCAN's structures and spins, at each charge within 0.5 eV of the lowest in r²SCAN. HSE06's and rev-vdW-DF2's formation energies haven't been checked against measurements."], "members": [{"member": "Nb2O5 (C2/c)", "note": "HSE06's value rests on elemental Nb, and a hybrid is poorly suited to a metal with partly filled d bands. The shift of VASP's values is 0.49 eV upwards.", "r²SCAN": 5.45, "HSE06": 5.3, "rev-vdW-DF2": 5.06}, {"member": "LiNbO3 (R3c)", "note": "HSE06's value rests on elemental Nb, and a hybrid is poorly suited to a metal with partly filled d bands. The shift of VASP's values is 0.52 eV upwards.", "r²SCAN": 5.06, "HSE06": 4.79, "rev-vdW-DF2": 4.68}], "agreement": {"margin": 0.1, "all methods": {"on_each_member's_sign": {"agree": 2, "disagree": 0}, "on_each_pair's_order": {"agree": 1, "disagree": 0}}, "HSE06 against r²SCAN": {"on_each_member's_sign": {"agree": 2, "disagree": 0}, "on_each_pair's_order": {"agree": 1, "disagree": 0}, "mean_difference": -0.21, "mean_absolute_difference_as_percent_of_the_mean_size": 4.0, "mean_absolute_difference_in_changes_between_members_as_percent_of_their_mean_size": 30.8}, "rev-vdW-DF2 against r²SCAN": {"on_each_member's_sign": {"agree": 2, "disagree": 0}, "on_each_pair's_order": {"agree": 1, "disagree": 0}, "mean_difference": -0.385, "mean_absolute_difference_as_percent_of_the_mean_size": 7.3, "mean_absolute_difference_in_changes_between_members_as_percent_of_their_mean_size": 2.6}}}]}